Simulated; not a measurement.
{"formula": "Zr10MoBi5", "space_group": "I422", "property": "relaxed structure and formation energy", "method": {"name": "r²SCAN", "program": "dft", "known_error": "On compounds other than oxides and halides in our tests, it missed measured formation enthalpies by 0.06 eV per atom and volumes by 1.6% on average. Its competing phases and elements may have used any of our builds. Put on one zero, their energies agreed within 0.13 meV per atom in nine of ten, but about one magnetic run in fifty ended in another state."}, "notes": ["A learned potential took the relaxation's first steps, and DFT finished it. No distortion of lower symmetry was looked for, except any that an order of spins or orbitals brings, so the crystal may be unstable against one.", "The values with spin–orbit coupling rest on a further run, with no atom moved. All the others leave it out. In our tests on four compounds of Pb, formation energies lay 0.12 eV per atom below measured enthalpies on average without the coupling, and 0.03 below with it.", "The hull is built from a list of measured and predicted phases of these elements, in the same method. Most of those were relaxed by a learned potential and then loosely by DFT, which in a few left the potential's cell as it was.", "In our tests the cohesive energies of 22 transition metals missed by 0.4 eV per atom on average, and a compound carries its elements' errors in proportion.", "Without spin–orbit coupling, which lowers free atoms of Tl, Pb, Bi and Po, the cohesive energy is too high.", "The states at the Fermi level are averaged over about 0.1 eV.", "A label such as Zr1 counts that element's sites, in the structure's order.", "The formation energy is relative to ω-Zr (lower in r²SCAN than its usual form), bcc Mo and rhombohedral Bi.", "Our list of phases has no other structure of this formula, so none was compared."], "values": {"formation_energy_eV_per_atom": -0.378, "energy_above_hull_meV_per_atom": 18, "cohesive_energy_eV_per_atom": 5.0, "band_gap_eV": 0.0, "states_at_fermi_level_per_eV_per_atom": 0.81, "unenhanced_sommerfeld_coefficient_mJ_per_K2_per_mol_of_atoms": 1.91, "density_g_per_cm3": 9.23, "volume_Å3_per_atom": 23.09, "magnetic_order": "none", "formation_energy_with_spin_orbit_eV_per_atom": -0.344, "band_gap_with_spin_orbit_eV": 0.0, "states_at_fermi_level_with_spin_orbit_per_eV_per_atom": 0.81, "dimensions_of_bonding": 3, "is_polar": false, "nearest_neighbours_Å": {"Mo–Bi": 2.85, "Zr–Zr": 2.85, "Zr–Mo": 2.93, "Zr–Bi": 3.0}, "neighbours": {"Zr1": "10 Zr (2 at 2.85, 4 at 3.62 and 4 at 3.67 Å) and 4 Bi at 3.00 Å", "Zr2": "1 Mo at 2.93 Å, 5 Bi at 3.00 to 3.38 Å and 9 Zr at 3.22 to 3.74 Å", "Mo": "2 Bi at 2.85 Å and 8 Zr at 2.93 Å", "Bi1": "2 Mo at 2.85 Å and 8 Zr at 3.00 Å", "Bi2": "10 Zr at 3.00 to 3.38 Å"}, "shortest_distances_of_other_pairs_Å": {"Bi–Bi": 3.98}, "lowest_mixture_of_other_formulas": [{"formula": "Zr2Bi", "space_group": "I4/mmm", "share_of_atoms": 0.773, "formation_energy_eV_per_atom": -0.416, "structure_is_by_analogy": true}, {"formula": "Zr10Bi7", "space_group": "P-31m", "share_of_atoms": 0.133, "formation_energy_eV_per_atom": -0.463, "structure_is_by_analogy": true}, {"formula": "ZrMo2", "space_group": "Fd-3m", "share_of_atoms": 0.094, "formation_energy_eV_per_atom": -0.13, "structure_is_from": "the Materials Project"}], "energy_above_that_mixture_meV_per_atom": 18}, "structure": {"cell": {"a": 11.382, "c": 5.703}, "sites": [["Zr", "4c", 0, 0.5, 0], ["Zr", "16k", 0.0758, 0.2155, 0.7616], ["Mo", "2a", 0, 0, 0], ["Bi", "2b", 0, 0, 0.5], ["Bi", "8j", 0.3361, 0.8361, 0.25]], "relaxed_in": "r²SCAN", "before_relaxation": {"source": "a calculated one, made by putting other elements into a structure from the Materials Project or the Crystallography Open Database and relaxing it with the learned potential PET-OMat", "space_group": "I422", "cell": {"a": 11.376, "c": 5.782}, "sites": [["Zr", "4c", 0, 0.5, 0], ["Zr", "16k", 0.074, 0.2162, 0.7655], ["Mo", "2a", 0, 0, 0], ["Bi", "2b", 0, 0, 0.5], ["Bi", "8j", 0.3356, 0.8356, 0.25]]}}, "notes_on_the_results": {"notes": ["No lower state came from starting with parallel or opposed spins. The first, coarse run had moments, which died in the relaxation."]}, "run_times": {"relaxation_and_ground_state": ["The learned potential PET-MAD, first guess at the structure, which DFT may not use (16 atoms): 11 s on 4 vCPUs (AMD EPYC).", "r²SCAN single point, 16 runs: from 16 s (16 atoms, 24 k-points, spin-polarised) to 1.8 min (32 atoms, 48 k-points, spin-polarised, light settings) on 4 vCPUs, summing to 13 min.", "r²SCAN single point, 2 runs: 12 s (16 atoms, 320 k-points) and 1.9 min (32 atoms, 108 k-points, spin-polarised, light settings) on 16 vCPUs (AMD EPYC).", "r²SCAN relaxation (16 atoms, 160 k-points, spin-polarised, 4 steps): 36 s on 16 vCPUs (AMD EPYC).", "r²SCAN relaxation (16 atoms, 160 k-points, spin-polarised, 4 steps): 82 s on 4 vCPUs (AMD EPYC 9R45).", "r²SCAN single point with band energies (16 atoms, 160 k-points, bands at 82 k-points): 66 s on 4 vCPUs (Intel Xeon 6975P-C).", "r²SCAN single point with density of states (16 atoms, 45 k-points, 360-point k-mesh for the density of states): 23 s on 4 vCPUs (AMD EPYC 9R45).", "r²SCAN+SOC single point with density of states (16 atoms, 45 k-points, 360-point k-mesh for the density of states): 80 s on 4 vCPUs (AMD EPYC 9R45).", "Together these used 1.9 vCPU-hours."]}}